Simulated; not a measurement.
{"material": "amorphous SiO₂/largely crystalline HfO₂ with an oxide layer of 50% Sn and 50% Ti, at 10.9×10¹⁴ cations/cm²", "family": "thinner and thicker dipole layers between amorphous silica and largely crystalline hafnia", "design": {"dopant": "Ti", "codopant": "Sn", "share": 50, "cations": 12}, "added_cations_1e14_per_cm2": {"Sn": 5.44, "Ti": 5.44}, "method": "Learned potentials made this structure. NEP89 quenched the two films, and PET-MAD relaxed them, and then, with every mass set to 25 u, melted the middle of the stack at 5000 K, held it at 3200 K for 4.5 ps, cooled it to 1400 K in 9 ps and then to 100 K, and relaxed it. r²SCAN at 500 eV (PAW, Γ point, dipole correction) then relaxed it for up to 12 steps, towards 0.12 eV/Å. Atoms tagged 0 stayed where the potentials put them, and those tagged 2 moved as one body. The undoped stacks' and crystalline oxides' values were calculated beforehand in the DFT code, with the same PAW files. A threshold shift is the vacuum step of a blank, which is the same stack with a layer of HfO₂, less this stack's. The blank's layer has as many cations as this one. What HSE06 adds to the blank is taken from a blank with eight. No cell was tested for whether bonds still join the silica to the hafnia.", "check_against_measurements": "At this dose the method failed its check. With La, Al and Y, mean shifts from the blank were 0.37 V off, where predicting no shift gives 0.29, though the three came out in the measured order. From the stack with no layer, which wasn't the check's zero, they were 0.20 V off. The measured values were interpolated or scaled from other doses, and the other elements and quantities are unchecked at this one. No measured shift was compared for Sn. Measured with Ti alone, in other stacks: about +0.25 V for 1 nm of its oxide (Maeng et al., Applied Physics Letters 96, 082905, 2010).", "limits": "There is no silicon channel, gate metal or fixed charge, and the layer was put at the interface by hand. The potentials have no explicit long-range electrostatics. PET-MAD's energies favour large dipoles more than r²SCAN's do, so it probably exaggerates differences between layers. The slab's free faces can set its gap. The melt's height is fixed by an assumed volume for each oxide, which the added thickness mostly repeats.", "note": "This is one small glass. Its step scatters from glass to glass by 0.6 to 1.2 V, depending on the layer, so only the mean of many is a prediction. A state's shares are as the DFT code divides it among the atoms, and another division would give other shares.", "zero_of_the_shifts": "The blank only adds HfO₂ to HfO₂, which should shift nothing, yet its vacuum step lies 0.41 ± 0.05 V from that of the stack with no layer, for an unknown cause. So the zero of these shifts is unsure by about that much, and those from the blank were mostly more negative than the measured ones. This layer's mean shift is negative from the blank and positive from the stack with no layer, so the calculation doesn't show which way it moves a threshold.", "threshold_shift_of_all_cells_V": {"mean": -0.137, "standard_error": 0.065, "cells": 120, "mean_from_the_stack_with_no_layer": 0.294}, "r2SCAN": {"vacuum_step_hafnia_less_silica_eV": -0.676, "slab_gap_eV": 2.959, "highest_filled_state_shares": {"O": 0.96, "Si": 0.0, "Hf": 0.04, "Ti": 0.0, "Sn": 0.01}, "lowest_empty_state_shares": {"O": 0.18, "Si": 0.01, "Hf": 0.0, "Ti": 0.78, "Sn": 0.03}, "threshold_shift_V": -1.01, "largest_force_left_eV_per_angstrom": 0.17, "dopants": {"Sn": {"effective_coordination_number": 4.88, "oxygen_bond_angstrom": 2.019, "share_of_its_oxygens_on_Si": 0.37, "share_of_its_oxygens_on_Hf": 0.44}, "Ti": {"effective_coordination_number": 4.07, "oxygen_bond_angstrom": 1.85, "share_of_its_oxygens_on_Si": 0.33, "share_of_its_oxygens_on_Hf": 0.29}}, "Si_O_Si_bridges": 40, "oxygens_on_one_Si": 16, "O_O_bonds": 0}, "structure_from_the_learned_potentials": {"cell_angstrom": [10.5, 10.5, 30.0], "elements": "O O O O O Si O Si O O O O Si O Si O Si O Si O O O O Si O Si Si Si O Si O O O Si O Si Si O Si Si O O Si O O Si O Si O O O O O O O Si Si O O O O Si O O O O O O Si O O Si O Hf O O O O Hf Hf O O Hf O O Hf O O Hf O Hf O O O O O Hf O Hf O O O O O O O Hf O O O Hf Hf Hf O O Hf O Hf Hf O O O Hf Hf Hf O O O O O O Hf Hf Hf O O Hf O O O O O O Hf Ti O O Ti O O O Ti O O O O O O Ti Ti Ti O O O O O Sn O O Sn Sn O O O O O O Sn Sn Sn", "tags": "000101110101011001100000000101101110000000101101110011000101111110111101122221211211221121212222121122221221211221121212221111222112111211111212111111111111111111111111111111111111", "positions_angstrom": [[1.98, 3.914, 7.797], [7.871, 2.614, 7.915], [5.545, 5.747, 6.419], [3.453, 9.883, 10.29], [4.013, 0.08, 5.839], [1.208, 1.694, 15.881], [1.102, 6.042, 12.375], [1.811, 5.962, 10.963], [9.98, 6.447, 5.037], [9.083, 5.561, 11.86], [4.756, 4.007, 8.187], [0.401, 2.122, 11.883], [0.583, 4.335, 8.527], [6.981, 9.52, 9.878], [4.144, 0.15, 8.982], [0.914, 9.46, 8.777], [7.845, 2.907, 6.3], [9.422, 0.542, 13.458], [0.805, 8.629, 10.189], [8.814, 4.104, 5.779], [8.344, 1.584, 5.465], [6.611, 7.559, 8.096], [1.002, 4.284, 5.384], [5.262, 9.753, 6.455], [1.362, 9.98, 6.263], [8.335, 0.04, 5.987], [10.143, 5.045, 5.878], [10.032, 2.013, 13.252], [5.351, 8.254, 5.832], [4.178, 8.742, 11.326], [0.545, 0.3, 16.402], [2.798, 0.661, 8.091], [8.889, 3.153, 13.024], [6.862, 0.582, 10.25], [8.806, 3.27, 16.965], [9.176, 7.733, 5.676], [5.084, 4.227, 6.617], [10.095, 8.07, 6.972], [2.203, 3.553, 6.209], [0.196, 9.522, 7.328], [6.27, 3.27, 6.049], [4.989, 9.603, 8.042], [6.198, 0.007, 13.021], [9.394, 0.018, 7.242], [8.317, 1.158, 9.808], [8.225, 4.189, 11.974], [2.123, 1.965, 5.904], [3.546, 7.406, 14.031], [9.297, 7.781, 12.977], [5.405, 1.07, 9.546], [6.756, 10.362, 6.326], [8.835, 9.25, 5.058], [2.163, 6.935, 14.648], [4.716, 6.226, 13.868], [10.26, 2.956, 8.7], [2.582, 0.539, 6.491], [6.294, 7.138, 6.549], [1.947, 7.45, 10.247], [7.734, 7.048, 5.868], [4.805, 6.777, 17.394], [5.157, 3.57, 10.975], [8.91, 7.123, 11.485], [5.004, 7.78, 10.305], [5.625, 2.088, 17.29], [0.964, 9.765, 11.326], [10.331, 5.324, 7.48], [8.249, 3.648, 10.423], [0.954, 5.039, 9.911], [8.733, 2.623, 9.266], [6.836, 0.928, 11.836], [3.7, 4.014, 5.801], [6.516, 7.992, 9.679], [1.708, 8.465, 17.32], [1.797, 7.394, 23.435], [5.295, 0.711, 24.963], [0.047, 1.025, 23.136], [5.294, 3.518, 24.9], [9.058, 8.008, 17.894], [8.798, 2.144, 23.43], [5.252, 0.789, 18.749], [7.341, 10.249, 18.985], [1.795, 0.712, 24.958], [3.627, 3.623, 20.791], [8.823, 10.159, 21.084], [5.298, 8.772, 24.909], [5.298, 7.395, 23.439], [1.15, 2.799, 17.047], [1.851, 2.359, 21.259], [3.548, 10.06, 24.534], [1.888, 7.717, 21.346], [0.049, 10.062, 24.532], [7.021, 7.619, 16.072], [3.546, 1.026, 23.142], [8.797, 5.959, 24.96], [5.292, 5.958, 24.962], [7.051, 8.803, 22.957], [1.817, 1.14, 19.562], [0.047, 6.278, 23.14], [8.839, 1.062, 19.672], [5.258, 7.661, 21.246], [1.795, 5.958, 24.956], [3.546, 6.278, 23.14], [1.793, 3.519, 24.895], [7.046, 6.279, 23.147], [7.205, 2.343, 19.294], [3.54, 3.548, 22.945], [0.044, 4.808, 24.525], [5.28, 10.16, 20.621], [0.046, 8.799, 22.954], [0.16, 7.301, 19.634], [10.412, 3.781, 20.77], [3.543, 4.808, 24.526], [5.296, 2.144, 23.433], [8.689, 4.957, 21.021], [9.995, 4.878, 18.937], [7.048, 10.061, 24.538], [5.324, 2.466, 21.329], [1.796, 2.143, 23.427], [7.01, 9.041, 20.79], [1.8, 8.77, 24.904], [8.795, 3.52, 24.899], [0.042, 3.549, 22.942], [1.88, 6.182, 19.255], [5.242, 6.302, 19.552], [0.113, 8.903, 20.837], [6.943, 7.617, 19.281], [7.045, 3.552, 22.947], [7.047, 1.029, 23.149], [8.798, 8.771, 24.912], [3.669, 5.032, 19.287], [3.314, 10.222, 18.772], [7.045, 4.809, 24.531], [6.985, 3.706, 20.853], [3.521, 9.011, 20.821], [8.42, 9.96, 16.336], [8.802, 0.712, 24.96], [8.774, 6.462, 19.529], [3.598, 2.132, 19.366], [5.379, 4.958, 21.068], [8.73, 7.664, 21.23], [4.206, 3.488, 13.608], [3.555, 8.802, 22.953], [8.763, 2.369, 21.306], [8.798, 7.398, 23.44], [3.9, 1.746, 14.171], [0.015, 10.151, 19.026], [1.499, 5.622, 17.469], [4.955, 4.647, 12.52], [10.013, 5.283, 15.205], [2.794, 1.427, 15.58], [3.494, 7.642, 19.279], [3.883, 3.73, 9.822], [5.454, 9.607, 17.51], [6.225, 4.859, 16.087], [3.3, 5.221, 11.021], [5.142, 9.644, 12.185], [1.638, 4.824, 20.743], [10.312, 8.362, 15.289], [0.09, 9.176, 17.156], [5.648, 6.494, 15.776], [7.441, 8.87, 17.382], [7.113, 9.377, 13.677], [6.919, 5.008, 18.964], [4.234, 8.239, 15.278], [3.044, 0.946, 12.861], [7.464, 7.182, 10.734], [3.726, 8.592, 17.318], [0.473, 2.308, 14.556], [0.037, 2.208, 19.455], [6.942, 3.541, 17.434], [10.474, 4.418, 16.953], [1.807, 10.203, 20.958], [5.514, 0.927, 14.156], [6.766, 4.611, 12.591], [9.908, 7.824, 10.406], [3.326, 8.004, 12.5], [2.814, 2.291, 10.138], [8.896, 9.423, 14.393], [0.3, 6.68, 14.117], [1.88, 1.0, 11.303]]}, "structure_after_r2SCAN": {"cell_angstrom": [10.5, 10.5, 30.0], "elements": "O O O O O Si O Si O O O O Si O Si O Si O Si O O O O Si O Si Si Si O Si O O O Si O Si Si O Si Si O O Si O O Si O Si O O O O O O O Si Si O O O O Si O O O O O O Si O O Si O Hf O O O O Hf Hf O O Hf O O Hf O O Hf O Hf O O O O O Hf O Hf O O O O O O O Hf O O O Hf Hf Hf O O Hf O Hf Hf O O O Hf Hf Hf O O O O O O Hf Hf Hf O O Hf O O O O O O Hf Ti O O Ti O O O Ti O O O O O O Ti Ti Ti O O O O O Sn O O Sn Sn O O O O O O Sn Sn Sn", "tags": "000101110101011001100000000101101110000000101101110011000101111110111101122221211211221121212222121122221221211221121212221111222112111211111212111111111111111111111111111111111111", "positions_angstrom": [[1.98, 3.914, 7.797], [7.871, 2.614, 7.915], [5.545, 5.747, 6.419], [3.578, 9.99, 10.275], [4.013, 0.08, 5.839], [1.459, 1.615, 15.56], [1.174, 6.054, 12.304], [1.846, 5.969, 10.879], [9.98, 6.447, 5.037], [9.204, 5.552, 11.657], [4.756, 4.007, 8.187], [0.666, 2.236, 11.676], [0.583, 4.335, 8.527], [6.97, 9.543, 9.839], [4.191, 0.24, 8.92], [0.914, 9.46, 8.777], [7.845, 2.907, 6.3], [9.824, 0.559, 13.161], [0.855, 8.646, 10.177], [8.814, 4.104, 5.779], [8.344, 1.584, 5.465], [6.611, 7.559, 8.096], [1.002, 4.284, 5.384], [5.262, 9.753, 6.455], [1.362, 9.98, 6.263], [8.335, 0.04, 5.987], [10.143, 5.045, 5.878], [10.288, 2.079, 13.034], [5.351, 8.254, 5.832], [4.234, 8.779, 11.248], [0.785, 0.182, 15.815], [2.798, 0.661, 8.091], [9.08, 3.156, 12.884], [6.887, 0.628, 10.097], [8.914, 3.144, 16.896], [9.176, 7.733, 5.676], [5.084, 4.227, 6.617], [10.095, 8.07, 6.972], [2.203, 3.553, 6.209], [0.196, 9.522, 7.328], [6.27, 3.27, 6.049], [4.989, 9.603, 8.042], [6.322, 0.021, 12.82], [9.394, 0.018, 7.242], [8.399, 1.116, 9.756], [8.355, 4.203, 11.89], [2.123, 1.965, 5.904], [3.549, 7.557, 13.814], [9.394, 7.703, 12.895], [5.5, 1.164, 9.321], [6.756, 10.362, 6.326], [8.835, 9.25, 5.058], [2.295, 6.912, 14.529], [4.82, 6.474, 13.634], [10.26, 2.956, 8.7], [2.582, 0.539, 6.491], [6.294, 7.138, 6.549], [1.948, 7.431, 10.118], [7.734, 7.048, 5.868], [4.982, 7.186, 16.864], [5.272, 3.671, 10.99], [8.966, 7.124, 11.403], [5.029, 7.781, 10.256], [5.689, 2.545, 16.55], [1.131, 9.762, 11.316], [10.331, 5.324, 7.48], [8.227, 3.612, 10.377], [0.932, 5.03, 9.905], [8.761, 2.601, 9.241], [6.678, 1.072, 11.634], [3.7, 4.014, 5.801], [6.543, 8.004, 9.66], [1.9, 8.449, 17.014], [1.883, 8.024, 22.824], [5.38, 1.34, 24.352], [0.132, 1.654, 22.525], [5.379, 4.148, 24.289], [9.04, 8.479, 17.348], [8.883, 2.773, 22.819], [5.3, 1.317, 18.119], [7.43, 10.791, 18.329], [1.88, 1.341, 24.347], [3.717, 4.182, 20.207], [8.916, 10.786, 20.392], [5.384, 9.401, 24.298], [5.383, 8.025, 22.828], [1.306, 2.606, 16.847], [1.981, 3.0, 20.635], [3.633, 10.689, 23.923], [1.956, 8.336, 20.719], [0.134, 10.691, 23.921], [7.126, 8.135, 15.469], [3.632, 1.655, 22.531], [8.883, 6.588, 24.349], [5.378, 6.587, 24.351], [7.136, 9.433, 22.346], [1.918, 1.758, 18.898], [0.132, 6.907, 22.529], [8.877, 1.707, 18.975], [5.374, 8.284, 20.686], [1.881, 6.587, 24.345], [3.632, 6.908, 22.529], [1.879, 4.148, 24.284], [7.132, 6.908, 22.536], [7.04, 2.793, 18.767], [3.626, 4.177, 22.334], [0.13, 5.437, 23.914], [5.372, 10.75, 19.972], [0.132, 9.428, 22.343], [0.262, 7.871, 18.893], [10.471, 4.408, 20.227], [3.628, 5.438, 23.915], [5.381, 2.773, 22.822], [8.761, 5.591, 20.501], [9.89, 5.326, 18.332], [7.134, 10.691, 23.927], [5.383, 3.071, 20.755], [1.881, 2.772, 22.816], [7.119, 9.642, 20.188], [1.885, 9.399, 24.293], [8.881, 4.149, 24.288], [0.127, 4.179, 22.331], [2.032, 6.688, 18.5], [5.366, 6.865, 19.047], [0.215, 9.476, 20.215], [7.022, 8.157, 18.724], [7.13, 4.182, 22.336], [7.132, 1.658, 22.538], [8.884, 9.4, 24.301], [3.792, 5.59, 18.734], [3.372, 10.732, 18.128], [7.13, 5.438, 23.92], [7.047, 4.282, 20.278], [3.596, 9.606, 20.232], [8.451, 10.436, 15.752], [8.887, 1.342, 24.348], [8.838, 6.998, 18.943], [3.735, 2.672, 18.759], [5.481, 5.564, 20.552], [8.864, 8.278, 20.602], [4.513, 3.623, 13.678], [3.641, 9.431, 22.342], [8.774, 2.986, 20.647], [8.883, 8.027, 22.829], [4.268, 1.832, 14.13], [0.131, 10.625, 18.385], [1.641, 5.518, 17.019], [5.156, 4.743, 12.497], [10.059, 5.209, 15.002], [3.072, 1.406, 15.438], [3.715, 8.185, 18.74], [3.966, 3.758, 9.832], [5.531, 10.088, 16.922], [6.704, 5.296, 15.581], [3.325, 5.239, 10.911], [5.186, 9.563, 12.223], [1.64, 5.494, 20.075], [10.412, 8.368, 15.102], [0.252, 9.273, 16.927], [5.894, 6.857, 15.339], [7.46, 9.44, 16.822], [7.489, 9.475, 13.066], [7.009, 5.473, 18.406], [4.164, 8.68, 14.819], [3.344, 1.173, 12.77], [7.499, 7.19, 10.696], [3.83, 9.059, 16.796], [0.75, 2.418, 14.33], [0.121, 2.786, 18.982], [7.061, 3.91, 16.94], [10.594, 4.318, 16.697], [1.891, 10.812, 20.314], [5.797, 0.864, 14.089], [6.956, 4.685, 12.582], [9.924, 7.91, 10.361], [3.228, 8.063, 12.286], [3.037, 2.227, 10.061], [9.124, 9.492, 14.083], [0.407, 6.668, 14.041], [2.1, 0.981, 11.276]]}, "run_times": ["melt and quench of 2 cells with the learned potential PET-MAD, 64 runs (180 atoms): 2,502 to 6,397 s each on 4 vCPUs (AMD EPYC, Intel Xeon).", "r²SCAN relaxation, 127 runs (180 atoms): 124 to 801 s each on 16 vCPUs (AMD EPYC, Intel Xeon).", "HSE06 single point, 4 runs (180 atoms): 538 to 1,555 s each on 16 vCPUs (AMD EPYC, Intel Xeon)."]}